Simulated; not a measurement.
{"formula": "SrSi6", "space_group": "Cmcm", "property": "electric field gradients and quadrupole couplings", "method": {"name": "r²SCAN", "program": "dft", "known_error": "In our tests on 74 crystals, 83 quadrupole couplings of various elements lay typically 10% from the measured ones, and within 25% four times in five, though small ones can be far off."}, "notes": ["The gradients are for atoms at rest. Vzz is the tensor's principal value of largest size. A coupling is the size of eQVzz/h, for the isotope's tabulated quadrupole moment Q (Stone, IAEA, INDC(NDS)-0833, 2021). A site's number counts its element's sites in the structure's order."], "caution": "Some of these results are doubtful; see the notes after them.", "structure": {"cell": {"a": 4.471, "b": 10.271, "c": 11.758}, "sites": [["Sr", "4c", 0, 0.227, 0.25], ["Si", "8f", 0, 0.0581, 0.6479], ["Si", "8f", 0, 0.2533, 0.5383], ["Si", "8f", 0, 0.4774, 0.5998]], "relaxed_in": "r²SCAN", "starting_structure": "a calculated one from the Materials Project"}, "values": {"sites": {"Sr": {"Vzz_1e21_V_per_m2": 2.77, "asymmetry": 0.39, "Vzz_axis": "along a", "isotope": "87Sr", "quadrupole_coupling_size_MHz": 20.4, "highest_NQR_line_MHz": 3.36}, "Si1": {"Vzz_1e21_V_per_m2": 1.58, "asymmetry": 0.75}, "Si2": {"Vzz_1e21_V_per_m2": -0.75, "asymmetry": 0.64}, "Si3": {"Vzz_1e21_V_per_m2": -1.57, "asymmetry": 0.57}}}, "ground_state": {"method": "r²SCAN", "program": "dft", "energy_above_hull_meV_per_atom": 105, "magnetic_order": "none"}, "notes_on_the_results": {"notes": ["At Si1, Si2 and Si3, a coarser mesh of k-points may change the gradient by up to a quarter, or by 0.04 × 10²¹ V/m² where it is small."]}, "run_times": {"this_property": ["r²SCAN single point with electric field gradients, 2 runs (14 atoms): 5 s (384 k-points) and 10 s (768 k-points) on 16 vCPUs (AMD EPYC)."]}}